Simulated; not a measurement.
{"material": "amorphous Al₇₁Si₁₆Ba₈Sr₅ oxide", "nominal_atomic_percent": {"Al": 28.23, "Ba": 3.18, "O": 60.24, "Si": 6.36, "Sr": 1.99}, "how_its_cells_were_made": "The learned potential PET-MAD-S 1.6 cooled 6 melts of about 99 atoms (starting temperature 3300 to 3700 K) at 73 to 81 K/ps, with its pressure corrected to DFT's, to 45% of their starting temperature, and then to 300 K in a few ps. VASP, in r²SCAN+rVV10 without spin, then relaxed each glass's atoms and volume at 0 K. Springs kept the hot anions from pairing. So fast a quench leaves more disorder than a real glass has, and the composition may really crystallise or unmix.", "cell": "Number 5 of 6. One cell's values scatter about the glass's.", "atoms_in_the_cell": {"Al": 28, "Ba": 3, "O": 59, "Si": 6, "Sr": 2}, "structure": {"method": "A learned potential's quench, last relaxed in r²SCAN+rVV10 by our DFT code.", "cubic_cell_side_angstrom": 10.616, "positions_angstrom": {"Al": [[6.28, 4.62, 3.39], [1.24, 3.18, 3.33], [6.85, 2.39, 1.78], [8.97, 8.08, 7.72], [7.42, 6.59, 9.54], [4.99, 4.62, 8.55], [7.17, 5.8, 6.48], [10.3, 3.39, 8.68], [7.68, 4.11, 10.36], [3.84, 3.41, 1.7], [10.6, 0.2, 2.91], [2.92, 7.92, 8.1], [4.21, 5.29, 5.84], [1.3, 4.63, 0.42], [3.52, 7.96, 5.15], [10.03, 1.57, 5.45], [0.47, 7.37, 9.98], [2.16, 10.58, 6.5], [6.01, 1.69, 9.26], [3.02, 0.97, 2.57], [4.88, 10.32, 4.8], [4.81, 2.49, 4.3], [7.58, 1.0, 4.02], [2.09, 5.25, 8.07], [7.18, 0.11, 6.76], [3.71, 2.48, 7.13], [9.14, 4.39, 4.71], [8.22, 2.81, 7.2]], "Ba": [[10.44, 0.02, 8.47], [4.44, 6.68, 0.65], [2.9, 0.24, 9.94]], "O": [[1.63, 6.92, 8.76], [8.04, 4.69, 3.4], [6.59, 2.52, 3.7], [9.57, 8.09, 9.42], [0.61, 0.39, 5.9], [5.81, 9.69, 7.44], [5.11, 4.24, 4.69], [1.34, 8.69, 0.2], [4.58, 1.68, 5.85], [5.04, 8.49, 4.23], [5.84, 6.29, 2.89], [2.53, 1.33, 7.59], [2.74, 9.93, 1.95], [10.34, 2.16, 9.93], [3.53, 1.82, 1.09], [10.04, 2.48, 7.2], [8.22, 5.78, 0.25], [2.28, 7.36, 2.37], [7.48, 8.28, 2.87], [0.57, 3.28, 1.5], [2.93, 4.67, 0.99], [1.35, 1.3, 3.17], [5.56, 3.8, 1.91], [4.48, 0.81, 3.51], [8.22, 1.61, 5.8], [10.28, 7.83, 6.66], [9.83, 6.0, 4.81], [7.16, 1.54, 7.96], [3.28, 9.72, 5.4], [10.4, 3.11, 4.48], [1.31, 5.0, 3.32], [5.64, 0.04, 9.83], [3.16, 3.0, 3.34], [0.25, 9.1, 2.59], [3.6, 5.49, 9.02], [6.91, 6.89, 5.18], [6.27, 5.16, 9.62], [8.59, 3.12, 1.16], [1.11, 4.25, 9.25], [4.79, 2.8, 8.55], [9.34, 0.62, 3.98], [10.0, 0.76, 1.33], [7.25, 0.74, 2.21], [0.93, 5.44, 6.72], [6.63, 2.59, 10.58], [6.64, 8.2, 9.77], [3.19, 4.16, 6.82], [8.43, 9.69, 7.41], [1.44, 7.32, 4.81], [2.04, 9.39, 7.77], [0.4, 6.11, 0.57], [8.1, 4.3, 6.17], [5.59, 5.26, 7.02], [3.54, 6.24, 4.36], [4.17, 8.53, 9.23], [7.87, 6.7, 7.83], [3.61, 7.09, 6.68], [8.57, 3.81, 8.81], [6.6, 10.52, 5.06]], "Si": [[1.63, 8.78, 1.8], [0.29, 6.62, 5.85], [6.38, 7.55, 3.79], [9.98, 2.31, 0.88], [5.62, 9.24, 8.97], [2.09, 6.33, 3.63]], "Sr": [[7.94, 9.61, 0.96], [9.26, 6.49, 2.35]]}}, "density": {"method": "The volume that VASP's r²SCAN+rVV10 gave after the learned potential's quench.", "known_error": "It was 4% from the measured density (root mean square) in 45 oxide glasses and dense films.", "g_per_cm3": 3.41}, "thermal_conductivity": {"method": "Calculated by the harmonic theory of Allen and Feldman, in r²SCAN+rVV10 without spin, by our plane-wave PAW DFT code. That relaxed the cell's atoms again at its volume, to 0.003 eV/Å, and found its force constants by perturbation theory, at 500 eV and Γ. They were interpolated to 4×4×4 wavevectors, with the long-ranged forces of the Born charges. A mode's diffusivity sums its couplings to the others by the heat flux, and we gave that sum's delta function a Gaussian's standard deviation of 1.5 meV, which is four spacings of the lower half of the modes. The modes have Bose–Einstein statistics, and the structure is frozen at every temperature. Anharmonicity, the long free paths of sound waves, any electrons' heat and a film's interfaces are left out.", "known_error": "It usually reads low, and it failed its check on films. For about 55 bulk oxide glasses at room temperature, it gave a median 0.8 of the measured value, and 0.65 to 1.1 for eight in ten. About a quarter of those were measured as diffusivities, which we multiplied by our own heat capacities. For 19 oxide and nitride films the median was 0.8 too, but that range was 0.5 to 1.6, and it predicted the changes between one laboratory's films no better than assuming none. In–Zn and In–Ga–Zn oxides read 0.45 to 0.75, and no oxide of Hf or Zr could be checked. Other temperatures are nearly unchecked, and the cold values can be much lower still, as Si₃N₄'s was at 100 K.", "at_300_k_w_per_m_k": 1.09, "along_x_y_and_z_at_300_k_w_per_m_k": [1.09, 1.17, 1.01], "by_temperature_w_per_m_k": {"100 K": 0.452, "150 K": 0.689, "200 K": 0.865, "250 K": 0.994, "300 K": 1.09, "400 K": 1.21, "500 K": 1.28, "600 K": 1.32}}, "dielectric_response": {"method": "Perturbation theory in r²SCAN+rVV10 by our DFT code, on a shifted 2×2×2 mesh, with the ions' part from the harmonic modes at Γ. One soft mode can dominate that part in a cell.", "known_error": "These weren't themselves checked against measurements. In 356 oxide cells both constants were a median 2% above those of a method in VASP, whose static constant erred by about 25% against measured oxides. That one was 1.6 to 1.8 times too high for five of nine films with much La or Zr, and only 0.4 to 0.6 of the four highest measured constants, those of Nb₂O₅, SrTa₂O₆, LaLuO₃ and a bismuth borate.", "electronic_dielectric_constant": 2.78, "static_dielectric_constant": 8.59, "mean_born_charges_e": {"Al": 2.72, "Ba": 2.64, "O": -1.83, "Si": 3.11, "Sr": 2.49}}, "run_times": ["r²SCAN+rVV10 relaxation, perturbation theory with a field and Allen–Feldman sums in our DFT code (98 atoms): 332 s on 16 vCPUs (AMD EPYC)."]}